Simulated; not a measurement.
{"formula": "YCo9Al2", "space_group": "P4/mbm", "property": "relaxed structure and formation energy", "method": {"name": "r²SCAN", "program": "dft", "known_error": "On magnetic metals in our tests, it missed measured formation enthalpies by 0.08 eV per atom and volumes by 2% on average. Its competing phases and elements may have used any of our builds. Put on one zero, their energies agreed within 0.13 meV per atom in nine of ten, but about one magnetic run in fifty ended in another state."}, "notes": ["A learned potential took the relaxation's first steps, and DFT finished it. No distortion of lower symmetry was looked for, except any that an order of spins or orbitals brings, so the crystal may be unstable against one.", "The hull is built from a list of measured and predicted phases of these elements, in the same method. Most of those were relaxed by a learned potential and then loosely by DFT, which in a few left the potential's cell as it was.", "In our tests the cohesive energies of 22 transition metals missed by 0.4 eV per atom on average, and a compound carries its elements' errors in proportion.", "The states at the Fermi level are averaged over about 0.1 eV.", "A label such as Co1 counts that element's sites, in the structure's order.", "The formation energy is relative to hcp Y (ferromagnetic in r²SCAN, unlike the real metal; the moments lower that metal by about 40 meV per Y atom), ferromagnetic fcc Co (lower in r²SCAN than its usual form) and fcc Al.", "Our list of phases has no other structure of this formula, so none was compared.", "r²SCAN puts the magnetic metals Cr, Fe and Co too low in energy beside many of their compounds, so one that has been made can seem unstable, most of all where that element is among its competing phases. In our tests, the formation energies of CoSb, Co₂P, Zr₂Co, HfCo₂, FeGe, FeSi and Cr₃Si lay about 0.1 to 0.2 eV per atom above measured ones, but those of Pt's alloys with Cr or Fe (CrPt₃, FePt, FePt₃ and Fe₃Pt) lay about as far below.", "r²SCAN can give a metal moments that are too large, or that the real one lacks, and can choose the wrong order."], "structure": {"cell": {"a": 7.95, "c": 4.811}, "sites": [["Y", "2a", 0, 0, 0], ["Co", "2c", 0, 0.5, 0.5], ["Co", "8j", 0.0698, 0.2093, 0.5], ["Co", "8k", 0.1759, 0.6759, 0.2337], ["Al", "4g", 0.3798, 0.8798, 0]], "relaxed_in": "r²SCAN", "before_relaxation": {"source": "a calculated one from the Alexandria database", "space_group": "P4/mbm", "cell": {"a": 8.05, "c": 4.698}, "sites": [["Y", "2a", 0, 0, 0], ["Co", "2c", 0, 0.5, 0.5], ["Co", "8j", 0.0679, 0.2107, 0.5], ["Co", "8k", 0.176, 0.676, 0.2349], ["Al", "4g", 0.379, 0.879, 0]]}}, "values": {"formation_energy_eV_per_atom": -0.182, "energy_above_hull_meV_per_atom": 49, "cohesive_energy_eV_per_atom": 4.67, "band_gap_eV": 0.0, "states_at_fermi_level_per_eV_per_atom": 0.96, "unenhanced_sommerfeld_coefficient_mJ_per_K2_per_mol_of_atoms": 2.25, "density_g_per_cm3": 7.35, "volume_Å3_per_atom": 12.67, "magnetic_order": "ferromagnetic", "kind_of_order_is_decided_in_this_method": true, "net_moment_μB_per_formula_unit": 14.12, "dimensions_of_bonding": 3, "is_polar": false, "nearest_neighbours_Å": {"Co–Co": 2.25, "Co–Al": 2.55, "Y–Co": 2.98}, "neighbours": {"Y": "16 Co (8 at 2.98 and 8 at 3.14 Å) and 4 Al at 3.17 Å", "Co1": "8 Co (4 at 2.36 and 4 at 2.38 Å) and 4 Al at 2.76 Å [icosahedron]", "Co2": "8 Co at 2.38 to 2.51 Å, 2 Al at 2.79 Å and 2 Y at 2.98 Å [distorted icosahedron]", "Co3": "7 Co at 2.25 to 2.56 Å, 3 Al (1 at 2.55 and 2 at 2.65 Å) and 2 Y at 3.14 Å [icosahedron]", "Al": "12 Co at 2.55 to 2.79 Å, 1 Al at 2.70 Å and 2 Y at 3.17 Å"}, "lowest_mixture_of_other_formulas": [{"formula": "YCo11", "space_group": "I4_1/amd", "share_of_atoms": 0.52, "formation_energy_eV_per_atom": -0.06, "structure_is_from": "our own calculations"}, {"formula": "CoAl", "space_group": "Pm-3m", "share_of_atoms": 0.333, "formation_energy_eV_per_atom": -0.537, "structure_is_from": "the Materials Project"}, {"formula": "Y3Co8", "space_group": "Im-3m", "share_of_atoms": 0.147, "formation_energy_eV_per_atom": -0.14, "structure_is_by_analogy": true}], "energy_above_that_mixture_meV_per_atom": 49}, "notes_on_the_results": {"notes": ["The relaxed crystal is itself among the listed phases, one from Alexandria."]}, "run_times": {"relaxation_and_ground_state": ["The learned potential PET-OMat, first guess at the structure, which DFT may not use (24 atoms): 9 s on 4 vCPUs (Intel Xeon).", "r²SCAN single point, 15 runs: from 18 s (24 atoms, 45 k-points, spin-polarised) to 3.8 min (48 atoms, 150 k-points, spin-polarised) on 4 vCPUs, summing to 24 min.", "r²SCAN single point, 3 runs (spin-polarised, light settings): from 22 s (24 atoms, 128 k-points) to 2.6 min (48 atoms, 64 k-points) on 16 vCPUs, summing to 4.5 min.", "r²SCAN relaxation (24 atoms, 128 k-points, spin-polarised, 10 steps): 69 s on 16 vCPUs (AMD EPYC).", "r²SCAN relaxation (48 atoms, 64 k-points, spin-polarised, 8 steps): 10 s on one H100 GPU.", "r²SCAN relaxation (24 atoms, 128 k-points, spin-polarised, 7 steps): 5.6 min on 4 vCPUs (Intel Xeon Platinum 8259CL).", "r²SCAN single point (48 atoms, 64 k-points, spin-polarised, light settings): 5.2 min on 4 vCPUs (AMD EPYC).", "r²SCAN single point, 2 runs (48 atoms, 64 k-points, spin-polarised, light settings): 22 to 23 min each on 16 vCPUs (AMD EPYC).", "r²SCAN single point with band energies (24 atoms, 300 k-points, bands at 93 k-points, spin-polarised): 15 min on 4 vCPUs (AMD EPYC 7R43).", "Together these used 17 vCPU-hours and 10 s of an H100."]}}